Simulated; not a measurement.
{"formula": "CaHf(BO3)2", "space_group": "R-3", "property": "band gap", "method": {"name": "HSE06, without phonons or spin–orbit coupling, but for the values that name the coupling", "program": "dft"}, "notes": ["The change that spin–orbit coupling makes to the gap is from HSE06 made self-consistent with it.", "Coordinates of k are in the reciprocal axes of the conventional cell."], "values": {"band_gap_eV": 6.99, "gap_type": "direct", "valence_top_at": "zone-boundary point k = (0, 0.5, 1)", "conduction_bottom_at": "zone-boundary point k = (0, 0.5, 1)", "least_direct_gap_eV": 6.99, "band_gap_with_spin_orbit_eV": 6.97, "least_direct_gap_with_spin_orbit_eV": 6.97}, "structure": {"cell": {"a": 4.924, "c": 16.055}, "sites": [["Ca", "3a", 0, 0, 0], ["Hf", "3b", 0, 0, 0.5], ["B", "6c", 0, 0, 0.243], ["O", "18f", 0.0381, 0.4064, 0.9102]], "relaxed_in": "r²SCAN", "starting_structure": "a calculated one, made by putting other elements into a structure from the Materials Project or the Crystallography Open Database and relaxing it with the learned potential PET-OMat"}, "ground_state": {"method": "r²SCAN", "program": "dft", "energy_above_hull_meV_per_atom": 0, "band_gap_eV": 5.71, "band_gap_with_spin_orbit_eV": 5.69, "magnetic_order": "none"}, "notes_on_the_results": {"on_the_method": {"known_error": "In our tests on 19 crystals other than halides to which it gave over 6 eV, HSE06 missed the measured gap, mostly an edge of absorption, by 0.65 eV on average, and was usually too narrow."}}, "run_times": {"this_property": ["HSE06 single point with band energies (10 atoms, 4×4×4 k-mesh, bands at 1 k-point): 7 s on 16 vCPUs (AMD EPYC).", "HSE06 single point (10 atoms, 36 k-points): 7 s on 16 vCPUs (AMD EPYC).", "HSE06+SOC single point (10 atoms, 36 k-points): 16 s on 16 vCPUs (AMD EPYC).", "Together these used 8.0 vCPU-minutes."]}}